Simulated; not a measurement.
{"formula": "La2Zr2O7", "space_group": "Cmc2_1", "property": "quasiparticle band gap", "method": {"name": "G₀W₀ from r²SCAN with the DFT code's correction for the incomplete basis and the self-energy's off-diagonal terms, without phonons or spin–orbit coupling, but for the values that name the coupling", "program": "The DFT code, with the basis correction and the off-diagonal terms from", "known_error": "In our tests on 3 compounds of La or Th, G₀W₀ from r²SCAN with the basis correction and the off-diagonal terms missed 3 measured band gaps by 0.4 eV on average (by 7% in the median) and by 0.6 at worst, and was always too wide. Spin–orbit coupling was included in those tests."}, "notes": ["For the gap with spin–orbit coupling, each band edge is moved as the coupling moves it in r²SCAN.", "Excitons absorb light below this gap: by some tens of meV in a covalent semiconductor, by up to several tenths of an eV in an oxide, and by 1 to 4 eV where molecular ions or separate groups, such as NO₂⁻ or VO₄³⁻, hold them.", "Coordinates of k are in the reciprocal axes of the conventional cell."], "caution": "Some of these results are doubtful; see the notes after them.", "values": {"band_gap_eV": 5.78, "gap_type": "direct, or nearly so", "valence_top_at": "Γ", "conduction_bottom_at": "Γ", "least_direct_gap_eV": 5.78, "numerical_error_eV": 0.26, "quasiparticle_weight_at_valence_top": 0.76, "quasiparticle_weight_at_conduction_bottom": 0.81, "gap_between_the_same_states_in_r²SCAN_eV": 4.26, "gap_between_the_same_states_with_bare_exchange_eV": 15.2, "band_gap_with_spin_orbit_eV": 5.77, "least_direct_gap_with_spin_orbit_eV": 5.77}, "structure": {"cell": {"a": 4.087, "b": 27.558, "c": 5.79}, "sites": [["La", "4a", 0, 0.0566, 0], ["La", "4a", 0, 0.2161, 0.4416], ["Zr", "4a", 0, 0.3423, 0.4534], ["Zr", "4a", 0, 0.4461, 0.9679], ["O", "4a", 0, 0.0415, 0.4389], ["O", "4a", 0, 0.1483, 0.9399], ["O", "4a", 0, 0.2849, 0.6849], ["O", "4a", 0, 0.2898, 0.195], ["O", "4a", 0, 0.3901, 0.7405], ["O", "4a", 0, 0.4114, 0.2746], ["O", "4a", 0, 0.4861, 0.6374]], "relaxed_in": "r²SCAN", "starting_structure": "a guess, made by putting other elements into another crystal's structure, and relaxing or resizing it with learned potentials"}, "ground_state": {"method": "r²SCAN", "program": "dft", "energy_above_hull_meV_per_atom": 70, "band_gap_eV": 4.26, "magnetic_order": "none"}, "notes_on_the_results": {"notes": ["Other k-points, in another valley or along a flat band, lie so near an edge in energy that whether the gap is direct is too close to tell. Taken at face value, the valence band is 0.01 eV lower at a point near k = (0.2, 0, 0) than at Γ.", "On 15 k-points, with the screening and the empty bands cut off at 100 eV, G₀W₀'s gap is an unconverged 5.78 eV between the two states that form the edges with the basis correction, but before the bands mix. Extrapolating the mesh, from 9 and 15 points, changes that by −0.03 eV. The DFT code's own correction for the incomplete basis, taken from two further runs on that finer mesh, one without it and one with it and with the program's own choice of bands and screening cutoff, changes it by +0.21 eV. The self-energy's off-diagonal terms, which let the bands mix, are from one more run on that mesh, with more bands, and change the gap by −0.18 eV. An edge lies between the mesh's points, where the correction is interpolated. The numerical error is about ±0.26 eV, mostly from the basis. The basis's share of that error isn't measured for this crystal, but is taken as 40% of the correction, and at least 0.25 eV. That of the mixing is taken as 1% of the gap.", "r²SCAN can mix the empty f levels of La with the d levels, which the off-diagonal terms can undo.", "The weights Z, the gaps between the same states and any remark on the bands' order are for the states before they mix.", "The compact f levels of La converge very slowly with the basis in GW, so where they form a band edge, the gap rests on the DFT code's correction for that basis, and may be off by a few tenths of an eV.", "Spin–orbit coupling changes r²SCAN's gap by under 0.02 eV.", "The quasiparticle equation is linearised, but for the off-diagonal terms' effect, which is the difference between its roots with and without them. The weights Z are from the runs without the basis correction.", "The DFT code gives the quasiparticle levels and their correction for the basis, and our own scripts extrapolate them in k-points and interpolate them onto a denser mesh of k-points.", "The remaining notes are on the crystal's structure and ground state.", "The crystal lies 70 meV per atom above another structure of this formula, a measured one (COD 2002248) in space group Fd-3m."]}, "run_times": {"this_property": ["G₀W₀@r²SCAN quasiparticle energies with their ground state (22 atoms, 9 k-points, 829 bands, 100 eV screening cutoff): 1.8 min on 4 vCPUs (AMD EPYC).", "G₀W₀@r²SCAN quasiparticle energies with their ground state (22 atoms, 15 k-points, 829 bands, 100 eV screening cutoff): 72 s on 16 vCPUs (AMD EPYC).", "r²SCAN single point with band energies, 2 runs (22 atoms, 40 k-points): 18 s (bands at 5 k-points) and 20 s (bands at 1 k-point) on 4 vCPUs (AMD EPYC).", "G₀W₀@r²SCAN quasiparticle energies without the basis correction, with their ground state (22 atoms, 15 k-points, 829 bands, 100 eV screening cutoff): 2.2 min on 4 vCPUs (Intel Xeon).", "G₀W₀@r²SCAN quasiparticle energies with the basis correction, with their ground state (22 atoms, 15 k-points, 589 bands, 101 eV screening cutoff): 2.8 min on 4 vCPUs (Intel Xeon).", "G₀W₀@r²SCAN quasiparticle energies with the basis correction and off-diagonal terms, with their ground state (22 atoms, 15 k-points, 716 bands, 101 eV screening cutoff): 11 min on 4 vCPUs (Intel Xeon).", "r²SCAN+SOC single point with band energies (22 atoms, 40 k-points, with a search for the band edges over many further k-points): 38 s on 16 vCPUs (AMD EPYC).", "Together these used 1.7 vCPU-hours."]}}